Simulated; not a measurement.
{"formula": "ZnSi64", "space_group": "P-43m", "property": "band gap under pressure", "method": {"name": "r²SCAN, from cells of slightly less and more volume with the shape and atoms relaxed, at 0 K", "program": "dft", "known_error": "In our tests of r²SCAN on nine mostly stiff crystals without moments, the gap's dE/d ln V was on average 1.0 eV from the measured one and its dE/dP 7 meV per GPa, though a soft crystal's error per GPa can be many times that."}, "caution": "The crystal's structure or ground state is in some doubt; see the notes after the results.", "values": {"gap_slope_with_pressure_meV_per_GPa": null, "gap_slope_with_log_volume_eV": null, "least_direct_gap_slope_with_log_volume_eV": null, "hydrostatic_bulk_modulus_GPa": 95.4}, "structure": {"cell": {"a": 10.915}, "sites": [["Zn", "1a", 0, 0, 0], ["Si", "4e", 0.1297, 0.1297, 0.1297], ["Si", "4e", 0.2545, 0.2545, 0.2545], ["Si", "4e", 0.625, 0.625, 0.625], ["Si", "4e", 0.75, 0.75, 0.75], ["Si", "6f", 0.2529, 0, 0], ["Si", "6g", 0.2501, 0.5, 0.5], ["Si", "12h", 0.2503, 0.5, 0], ["Si", "12i", 0.1255, 0.1255, 0.624], ["Si", "12i", 0.3762, 0.3762, 0.1247]], "relaxed_in": "r²SCAN", "starting_structure": "a calculated one from the Open Quantum Materials Database"}, "ground_state": {"method": "r²SCAN", "program": "dft", "energy_above_hull_meV_per_atom": 39, "band_gap_eV": 0.06, "magnetic_order": "none"}, "notes_on_the_results": {"notes": ["With 1% less and more volume (steps of 0.01 in ln V), and the shape and atoms relaxed, the pressure changes by +0.97 and −0.93 GPa, which is a bulk modulus of 95.4 GPa.", "The r²SCAN gap falls under 0.05 eV, which counts as none, when squeezed, so no slope is given. From the squeezed cell to the stretched one, the conduction bands begin 0.048, 0.062 and 0.077 eV above the top of the valence bands.", "The remaining notes are on the crystal's structure and ground state.", "In r²SCAN, a gap as narrow as this crystal's is often half the real one, or less."]}, "run_times": {"this_property": ["r²SCAN relaxation in a fixed cell, 3 runs (65 atoms, 5×5×5 k-mesh, 3 steps): 42 to 43 s each on 16 vCPUs (AMD EPYC), summing to 2.1 min.", "r²SCAN single point with band energies, 6 runs (65 atoms): from 33 s (3×3×3 k-mesh, bands at 27 k-points) to 53 s (54 k-points, bands at 22 k-points) on 16 vCPUs (AMD EPYC), summing to 4.2 min.", "Together these used 1.7 vCPU-hours."]}}